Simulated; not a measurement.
{"fragment": "Al(CH3)2Cl", "formula": "AlC2H6Cl", "covered_by": "Me-amd*, 5 in the cell, or 2.5 a nm²", "abbreviations": {"Me-amd": "N,N'-dimethylacetamidinate, C4H9N2"}, "face": "Al₃Sc(111)", "about": "Part of a network of reactions for the thermal atomic layer deposition of Al3Sc on itself. The slab was cut from the crystal at rev-vdW-DF2's lattice (a = 4.094 Å), and is 7.3 Å thick, with its lowest 50% of atoms held and Al and Sc outermost. In rev-vdW-DF2 it had the lowest surface energy of 9 endings of 5 low-index faces that aren't polar, each in its smallest cell, at chemical potentials midway between those of the film's equilibria with its two neighbouring solids. In rev-vdW-DF2's tests of this slab with Cl, CO and an adatom, a finer k-mesh than the energies' moved an energy of adsorption by up to 0.03 eV (2.3%), a wider cell (where the site was the same) by 0.04 eV (2.8%), and more held layers by 0.11 eV (7.6%), where the percentages are of those energies' mean size.", "method": "Plane-wave PAW DFT in our DFT code. rev-vdW-DF2 made the structures and vibrations, from starts that learned potentials proposed, and r²SCAN+rVV10, optB88-vdW and RPBE are single points on those structures. optB88-vdW is close kin to rev-vdW-DF2, so their agreement shows little. RPBE has no dispersion, so it binds large fragments too weakly, to the slab and to each other. A star marks what is adsorbed. Energies are electronic, with no zero-point energy unless they say so. PET-MAD ran with D3 dispersion. The slab is Al84Sc28, with its lowest 56 atoms held, in a cell of 2.03 nm² by 27.5 Å, with a dipole correction. Its k-mesh is 2×2 shifted for structures and 2×2 shifted for energies, which are extrapolated from a Gaussian smearing of 0.2 eV. Each energy had a search for lower electronic states. rev-vdW-DF2's also tested for a magnet, and the other methods have spin only where it found one. In a bond or a structure the slab's atoms are marked (s) and the layer's (l), and z is from the slab's highest atom under the layer alone. Atoms count as bonded within 1.22 times the sum of their covalent radii plus 0.1 Å, and hollows of different stacking aren't told apart. Wavenumbers are with the slab held still, so by the reduced mass the stretch of a bond to one of its atoms is too low, by up to about half where that atom is much the lighter. The layer is held still too, so the stretch of a heavy atom's bond to one of its light atoms can be several times too low. The layer's copies are spectators, and whatever the equation names is added to them. Every structure has that same count, which stay whole on the slab but are arranged anew, and its energy is taken against the layer alone, as its own search arranged it, which needn't be the lowest way. What is added can squeeze the spectators into the rest of a small cell, which can cost more than on a wide face at this coverage. Only a metal atom that is added, bare or in a complex, may bond to spectators, and not if one of its ligands is their like. Any other bond to one counts as another species, and so as another step. Whether such a layer would form, or last at a process's temperature, isn't tested here.", "the_layer_alone_in_rev-vdW-DF2": {"copies_by_their_bonds": {"N to 1 Al; N to 1 Sc": 2, "C to 1 Al and 1 Sc; N to 1 Al and 1 Sc (×2)": 2, "C to 1 Sc; N to 1 Al and 1 Sc (×2)": 1}}, "known_errors": ["Against 9 binding energies of H, O and small molecules on Ru, Rh and Ir, derived from measurements, the mean absolute error was 0.33 eV (29% of the mean size) in rev-vdW-DF2, 0.49 (43%) in r²SCAN+rVV10, 0.33 (29%) in optB88-vdW and 0.29 (25%) in RPBE. In rev-vdW-DF2, all of them were too strong. RPBE's error is mostly that of NH₃ and two alkanes, which it binds too weakly or not at all. In rev-vdW-DF2, 7 differences between them of over 0.2 eV (0.61 on average) were 25% off, and 100% had the right sign. So rev-vdW-DF2 missed our pass mark (0.2 eV and 25%, with differences under 50% off and 85% right in sign). Trends between faces are barely tested. No measured case had a halogen, a precursor or a large ligand, or was on Mo or a compound.", "In all 26 whole reactions that were checked against tabulated enthalpies (of metal halides, carbonyls and RuO₄), all four methods put the way from the gaseous precursor to the film too far uphill, by a mean 1.6 to 1.9 eV a molecule (47% to 57% of the mean size). Their spread doesn't show this error, and how it's shared among the steps is unknown.", "That check is of clean faces. Among spectators only two values were checked, water's binding among O on Ru and CO's barrier to burning among O on Rh (with 0.44 of a layer, against the measured 0.5), and the mean absolute error was 0.18 eV (20% of the mean size) in rev-vdW-DF2, 0.33 (37%) in r²SCAN+rVV10, 0.18 (21%) in optB88-vdW and 0.27 (30%) in RPBE. These are too few for a pass.", "A lower arrangement may exist. A fragment that is no step's reactant has seldom had such a start.", "Of 161 random states and tops on covered faces, a search twice as long from another seed found one lower by over 0.1 eV for 29 (18%), by 1.12 eV at most, and only a higher one for 25. It found one for 1 of the 2 that had none.", "In 14 random cases with no spin in the narrower cells, VASP's r²SCAN+rVV10 gave the saddles' heights over their two ends within 0.008 eV of this program's on average (1.0% of their mean size), and 0.04 eV at worst."], "search": "The learned potential PET-MAD relaxed 56 starts, and then 32 changes to the lowest. The starts brought the free molecule down onto the layer or into a hole in it, or took its poses from the clean face, so a lower form may lie behind a barrier. Another learned potential relaxed the lowest again. DFT relaxed 5 of the proposed structures.", "reaction": "Al(CH3)2Cl(g) → Al(CH3)2Cl*", "its_energy_eV": {"covered": {"rev-vdW-DF2": -1.2, "r²SCAN+rVV10": -1.33, "optB88-vdW": -1.36, "RPBE": 0.73, "range": "2.09 eV, 181% of their mean size (0.16 eV without RPBE)", "signs": "differ, but only by RPBE's"}, "clean": {"rev-vdW-DF2": -1.43, "r²SCAN+rVV10": -1.5, "optB88-vdW": -1.48, "RPBE": -0.59}}, "rise_from_the_clean_face_eV": {"rev-vdW-DF2": 0.24, "r²SCAN+rVV10": 0.17, "optB88-vdW": 0.12, "RPBE": 1.32, "range": "1.20 eV, 259% of their mean size (0.12 eV without RPBE)", "signs": "agree"}, "entrance": "PET-MAD pressed the molecule through the layer onto the slab and lifted it off in several ways, and DFT relaxed only the highest point of the lowest one or two, with the height of its centre held and springs that keep its bonds from stretching far, which can raise it. A point whose layer then moved by over 0.8 Å is passed over, so the easiest way in may be lower. It lay 6.3 Å from the slab, and at -0.12 eV against the free molecule in rev-vdW-DF2. So no clear barrier over the gas was seen, but the potential may hide one further in. The layer moved by up to 0.4 Å in that relaxation, so a point further in may lie higher.", "in_rev-vdW-DF2": {"bonded": "Al to 1 Al and 1 Sc; Cl to 1 Sc", "bonded_on_the_clean_face": "Al to 2 Al and 1 Sc; Cl to 1 Sc", "bonds_to_the_slab_Å": {"Al1–Al(s)": [2.74], "Al1–Sc(s)": [3.29], "Cl10–Sc(s)": [2.71]}, "own_bonds_Å": {"Al1–C2": 1.99, "Al1–C6": 1.99, "Al1–Cl10": 2.33}, "bader_charge_e": -0.47, "bader_charges_e": {"Al1": 1.86, "C2": -0.68, "C6": -0.68, "Cl10": -0.84}, "work_function_eV": {"the_layer_alone": 2.73, "with_it": 3.24}, "wavenumbers_cm-1": "58 74 78 116 127 133 144 165 179 202 230 289 546 571 609 642 659 706 1142 1156 1390 1394 1401 1408 2902 2913 2969 2984 3000 3011", "to_the_nearest_spectators_Å": ["H5–H(l) 2.14", "H8–C(l) 2.68", "Cl10–H(l) 2.72"], "structure_Å": "Al1 0.00 0.00 2.40; C2 0.31 1.51 3.67; H3 1.11 1.18 4.36; H4 -0.58 1.73 4.28; H5 0.64 2.44 3.19; C6 -0.91 -1.55 3.24; H7 -0.45 -1.80 4.21; H8 -0.90 -2.45 2.61; H9 -1.97 -1.30 3.43; Cl10 2.22 -0.58 2.02; Sc(s) 1.72 0.71 -0.31; Al(s) -1.02 -0.09 -0.14; H(l) 2.19 3.92 3.09; C(l) -0.67 -5.13 2.59; H(l) 4.62 0.58 2.60"}, "notes": ["Some of the clean face's values are from a cell of another width.", "Al(CH3)2Cl* is bound differently on the clean face (Al to 2 Al and 1 Sc; Cl to 1 Sc), so the two faces' values are of unlike states."], "doubts": ["Some of these results are doubtful; see the notes after them."], "notes_on_the_results": {"doubts": ["In rev-vdW-DF2 2 of 5 starts of Al(CH3)2Cl* on the clean face didn't stay as they were. The lowest of those became Al(CH3)2* + Cl*, 0.12 eV below the given state, which may be short-lived."]}, "run_times": ["a search for a fragment's layers with the learned potential PET-MAD (247 atoms): 7,625 s on 16 vCPUs (AMD EPYC).", "anneals by molecular dynamics, and relaxations with a learned potential, and not DFT (187 atoms): 129 s on one shared H100.", "relaxations with a learned potential, and not DFT, 2 runs (187 to 197 atoms): 2 s each on one shared H100.", "rev-vdW-DF2 relaxation of a slab in our DFT code, 9 runs (187 to 197 atoms): 319 to 1,424 s each on 16 vCPUs (AMD EPYC, Intel Xeon).", "rev-vdW-DF2 single point on a slab in our DFT code, with a search for lower electronic states, 6 runs (187 to 197 atoms): 83 to 524 s each on 16 vCPUs (AMD EPYC, Intel Xeon).", "a search for a fragment's poses with the learned potential PET-MAD (122 atoms): 1,122 s on 16 vCPUs (AMD EPYC).", "a search for a fragment's poses among spectators with the learned potential PET-MAD (197 atoms): 2,012 s on 16 vCPUs (AMD EPYC).", "r²SCAN+rVV10 single point on a slab in our DFT code, with a search for lower electronic states, 4 runs (187 to 197 atoms): 140 to 377 s each on 16 vCPUs (AMD EPYC, Intel Xeon).", "optB88-vdW single point on a slab in our DFT code, with a search for lower electronic states, 4 runs (187 to 197 atoms): 63 to 120 s each on 16 vCPUs (AMD EPYC, Intel Xeon).", "RPBE single point on a slab in our DFT code, with a search for lower electronic states, 4 runs (187 to 197 atoms): 38 to 96 s each on 16 vCPUs (AMD EPYC, Intel Xeon).", "rev-vdW-DF2 force constants of an adsorbate by finite differences in our DFT code, 2 runs (197 atoms): 772 to 1,976 s each on 16 vCPUs (AMD EPYC, Intel Xeon).", "rev-vdW-DF2 relaxation with a molecule's height held in our DFT code, with the learned potential PET-MAD choosing the steps, 2 runs (197 atoms): 481 to 516 s each on 16 vCPUs (Intel Xeon)."]}